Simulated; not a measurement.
{"formula": "Cs6VCl8", "space_group": "Fm-3m", "property": "Bader charges", "method": {"name": "r²SCAN+U+rVV10 (U = 1 eV on V), with Bader's analysis of the density", "program": "our DFT code", "known_error": "In our tests on over 100 crystals, our DFT code's and VASP's mean charges of an element differed by 0.01 e in the median, and by about 0.3 e at most, in perchlorates, where our DFT code's match a calculation with all the electrons."}, "notes": ["A Bader charge is not an oxidation state: in a salt it's usually smaller, and in an alloy it also counts how the atoms share the space.", "Our own script averages the atoms' charges, and gives any maximum of the density on a bond between two like atoms of a non-metal or metalloid to those atoms.", "The remaining notes are on the crystal's structure and ground state.", "In our tests on five chlorides and bromides, the gap in r²SCAN with a U was up to 1.5 eV too narrow.", "r²SCAN+U+rVV10 can choose the wrong magnetic order, or give one to a crystal that really has none."], "caution": "The crystal's structure or ground state is in some doubt; see the notes after the results.", "values": {"mean_charges_e": {"Cs": 0.86, "V": 1.46, "Cl": -0.83}, "mean_basin_volumes_Å3": {"Cs": 38.6, "V": 12.3, "Cl": 35.4}}, "structure": {"cell": {"a": 13.48}, "sites": [["Cs", "24d", 0, 0.25, 0.25], ["V", "4a", 0, 0, 0], ["Cl", "8c", 0.25, 0.25, 0.25], ["Cl", "24e", 0.1907, 0, 0]], "relaxed_in": "r²SCAN+U+rVV10 (U = 1 eV on V)", "starting_structure": "a guess, made by putting other elements into another crystal's structure, and relaxing or resizing it with learned potentials"}, "ground_state": {"method": "r²SCAN+U+rVV10", "program": "our DFT code", "energy_above_hull_meV_per_atom": 86, "magnetic_order": "ferromagnetic", "kind_of_order_is_decided_in_this_method": false}, "notes_on_the_results": {"notes": ["The basins leave out 14% of the cell, where the density is under 0.001 electrons per bohr³.", "The remaining notes are on the crystal's structure and ground state.", "The magnetic order is undecided, since the lowest states are too close to rank with confidence. The spins lie 9.5 Å or more apart and hardly couple, so they would be paramagnetic at all but the lowest temperatures."]}, "run_times": {"this_property": ["Our DFT code, r²SCAN+U+rVV10 single point with Bader charges (15 atoms, 4×4×4 k-mesh, spin-polarised): 84 s on 4 vCPUs (Intel Xeon)."]}}